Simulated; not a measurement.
{"formula": "AlAsTe", "space_group": "P2_13", "property": "relaxed structure and formation energy", "method": {"name": "r²SCAN", "program": "dft", "known_error": "On compounds other than oxides and halides in our tests, it missed measured formation enthalpies by 0.06 eV per atom and volumes by 1.6% on average. Its competing phases and elements may have used any of our builds. Put on one zero, their energies agreed within 0.13 meV per atom in nine of ten, but about one magnetic run in fifty ended in another state."}, "notes": ["A learned potential took the relaxation's first steps, and DFT finished it. No distortion of lower symmetry was looked for, except any that an order of spins or orbitals brings, so the crystal may be unstable against one.", "The values with spin–orbit coupling rest on a further run, with no atom moved. All the others leave it out.", "The hull is built from a list of measured and predicted phases of these elements, in the same method. Most of those were relaxed by a learned potential and then loosely by DFT, which in a few left the potential's cell as it was.", "The formation energy is relative to fcc Al, black As (not its usual form) and trigonal Te.", "Our list of phases has no other structure of this formula, so none was compared."], "caution": "Some of these results are doubtful; see the notes after them.", "values": {"formation_energy_eV_per_atom": -0.359, "energy_above_hull_meV_per_atom": 92, "cohesive_energy_eV_per_atom": 3.27, "band_gap_eV": 0.68, "gap_is_direct": false, "least_direct_gap_eV": 1.34, "density_g_per_cm3": 5.52, "volume_Å3_per_atom": 23.03, "magnetic_order": "none", "formation_energy_with_spin_orbit_eV_per_atom": -0.355, "band_gap_with_spin_orbit_eV": 0.65, "least_direct_gap_with_spin_orbit_eV": 1.31, "dimensions_of_bonding": 3, "is_polar": false, "nearest_neighbours_Å": {"Al–As": 2.57, "As–Te": 2.59}, "neighbours": {"Al": "3 As at 2.57 Å and 3 Te at 2.90 Å [AlAs₃Te₃ octahedron, angles 85 to 102°]", "As": "3 Al at 2.57 Å and 1 Te at 2.59 Å", "Te": "1 As at 2.59 Å and 3 Al at 2.90 Å"}, "lowest_mixture_of_other_formulas": [{"formula": "Al2Te3", "space_group": "P2_1/c", "share_of_atoms": 0.556, "formation_energy_eV_per_atom": -0.562, "structure_is_from": "the Materials Project"}, {"formula": "AlAs", "space_group": "F-43m", "share_of_atoms": 0.222, "formation_energy_eV_per_atom": -0.626, "structure_is_from": "the Materials Project"}, {"formula": "As", "share_of_atoms": 0.222}], "energy_above_that_mixture_meV_per_atom": 92}, "structure": {"cell": {"a": 6.513}, "sites": [["Al", "4a", 0.2771, 0.2771, 0.2771], ["As", "4a", 0.8648, 0.8648, 0.8648], ["Te", "4a", 0.635, 0.635, 0.635]], "relaxed_in": "r²SCAN", "before_relaxation": {"source": "a calculated one from the Alexandria database", "space_group": "P2_13", "cell": {"a": 6.55}, "sites": [["Al", "4a", 0.2771, 0.2771, 0.2771], ["As", "4a", 0.8655, 0.8655, 0.8655], ["Te", "4a", 0.6339, 0.6339, 0.6339]]}}, "notes_on_the_results": {"notes": ["With a gap as narrow as this crystal's, r²SCAN can put the wrong valley lowest, as it does in Ge.", "Through its 3 As, Al shares corners with 6 Al (Al–As–Al 117°). That count leaves out Te.", "No moments survive from a start with parallel spins.", "The band gap is indirect, from a point near k = (0.43, 0, 0) to R. The least direct gap lies at Γ. Here k is in the reciprocal axes of the conventional cell.", "Without spin–orbit coupling, a narrow gap in r²SCAN of a compound of Sb, Te, Hg or Tl can be too wide as well as too narrow."]}, "run_times": {"relaxation_and_ground_state": ["The learned potential PET-MAD, first guess at the structure, which DFT may not use (12 atoms): 15 s on 4 vCPUs (AMD EPYC).", "r²SCAN single point, 3 runs (12 atoms): from 9 s (32 k-points, spin-polarised) to 11 s (128 k-points) on 4 vCPUs (AMD EPYC), summing to 29 s.", "r²SCAN relaxation (12 atoms, 5×5×5 k-mesh, 5 steps): 20 s on 4 vCPUs (AMD EPYC).", "r²SCAN single point with band energies, 3 runs (12 atoms, 5×5×5 k-mesh): from 9 s (bands at 7 k-points) to 18 s (bands at 35 k-points) on 4 vCPUs (AMD EPYC), summing to 41 s.", "r²SCAN+SOC single point with band energies, 2 runs (12 atoms, 54 k-points, bands at 10 k-points): 11 to 12 s each on 16 vCPUs (AMD EPYC).", "Together these used 13 vCPU-minutes."]}}